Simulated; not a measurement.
{"formula": "Rb2LiCeI6", "space_group": "Fm-3m", "property": "Bader charges", "method": {"name": "r²SCAN+U (U = 1 eV on Ce), with Bader's analysis of the density", "program": "our DFT code", "known_error": "In our tests on over 100 crystals, our DFT code's and VASP's mean charges of an element differed by 0.01 e in the median, and by about 0.3 e at most, in perchlorates, where our DFT code's match a calculation with all the electrons."}, "notes": ["A Bader charge is not an oxidation state: in a salt it's usually smaller, and in an alloy it also counts how the atoms share the space.", "Our own script averages the atoms' charges, and gives any maximum of the density on a bond between two like atoms of a non-metal or metalloid to those atoms.", "The values leave out spin–orbit coupling.", "The remaining notes are on the crystal's structure and ground state.", "In our tests on UO₂, CeO₂ and CeF₃, the gap in r²SCAN+U was about 1 to 3 eV too narrow (against the measured gaps in Chen and Kaltsoyannis, J. Phys. Chem. C 126, 11426, 2022; Lukens et al., Chemical Science, 2023; and Itoh et al., Journal of Luminescence, 2009).", "r²SCAN+U can choose the wrong magnetic order, or give one to a crystal that really has none."], "caution": "The crystal's structure or ground state is in some doubt; see the notes after the results.", "structure": {"cell": {"a": 12.137}, "sites": [["Rb", "8c", 0.25, 0.25, 0.25], ["Li", "4a", 0, 0, 0], ["Ce", "4b", 0.5, 0.5, 0.5], ["I", "24e", 0.2436, 0, 0]], "relaxed_in": "r²SCAN+U (U = 1 eV on Ce)", "starting_structure": "a calculated one from the Materials Project"}, "values": {"mean_charges_e": {"Rb": 0.9, "Li": 0.91, "Ce": 1.84, "I": -0.76}, "mean_basin_volumes_Å3": {"Rb": 36.0, "Li": 4.2, "Ce": 21.8, "I": 57.1}}, "ground_state": {"method": "r²SCAN+U", "program": "our DFT code", "energy_above_hull_meV_per_atom": 52, "magnetic_order": "ferromagnetic", "kind_of_order_is_decided_in_this_method": false}, "notes_on_the_results": {"notes": ["The remaining notes are on the crystal's structure and ground state.", "The competing phase LiI in space group P6_3mc has its ions in tetrahedra, and isn't the usual form, which is rock salt.", "The magnetic order is undecided, since the lowest states are too close to rank with confidence. The spins lie 8.6 Å or more apart and hardly couple, so they would be paramagnetic at all but the lowest temperatures."]}, "run_times": {"this_property": ["Our DFT code, r²SCAN+U single point with Bader charges (10 atoms, 108 k-points, spin-polarised): 85 s on 4 vCPUs (Intel Xeon)."]}}